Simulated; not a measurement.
{"formula": "ErRhSn", "space_group": "P-62m", "property": "shifts of the vibrations at Γ with pressure", "method": {"name": "harmonic modes at Γ, from force constants by perturbation theory in r²SCAN, in cells with 2% less and more volume, with the shape and atoms relaxed", "program": "Our DFT code, with our own scripts for the modes and their slopes", "known_error": "In our only test on a metal, Sb, the slope was nearly twice the measured one, while in 14 insulators without moments, half of 62 measured slopes, all under 10 cm⁻¹ per GPa, were met within 0.4."}, "notes": ["A Grüneisen parameter is −d ln ν/d ln V, and a slope is that times the frequency over the bulk modulus, both at zero pressure and 0 K.", "In our tests, two codes' Grüneisen parameters differed by up to 0.15 for lines above 170 cm⁻¹, and mostly by up to 0.4 for those from 90 to 150, and none under 90 was compared. For a line near 90 cm⁻¹ that pressure softens fast, they were −5.9 and −4.4.", "In our tests on 20 non-magnetic metals in r²SCAN, 1.5 times the k-points along each axis changed the highest line's Grüneisen parameter by 3% or less in 18, and by 10 and 14% in the other two.", "The k-points can move a metal's low modes far: in our tests a denser mesh raised one by half in one metal, and made a large imaginary one real in another.", "Our tests of these vibrations against measurement had no crystal with a partly filled 4f shell in the core.", "The values leave out spin–orbit coupling.", "The remaining notes are on the crystal's structure and ground state.", "Er is calculated as trivalent, with its 4f electrons held in the core, so their moment and levels are left out. Its PAW file is pslibrary's, regenerated with an added f projector that was set by agreement with VASP.", "The ground state's values with spin–orbit coupling are our DFT code's without it, plus the changes that VASP finds in r²SCAN, since our DFT code can't add it with our PAW files that hold 4f electrons in the core."], "caution": "Some of these results are doubtful; see the notes after them.", "values": {"highest_mode_slope_cm-1_per_GPa": 3.1, "highest_mode_gruneisen_parameter": 2.02, "least_gruneisen_parameter_of_modes_from_50_cm-1": 1.1, "modes": [{"frequency_cm-1": 83, "symmetry": "A2′", "allowed_in": "neither Raman nor infrared", "gruneisen_parameter": 1.8, "slope_cm-1_per_GPa": 1.3, "kinetic_energy_and_motion": "Er 60%, Sn 40%"}, {"frequency_cm-1": 84, "symmetry": "A1′", "allowed_in": "Raman", "gruneisen_parameter": 2.0, "slope_cm-1_per_GPa": 1.4, "kinetic_energy_and_motion": "Er 80%, Sn 20%"}, {"frequency_cm-1": 85, "symmetry": "E′", "allowed_in": "Raman and infrared", "gruneisen_parameter": 1.9, "slope_cm-1_per_GPa": 1.4, "kinetic_energy_and_motion": "Er 65%, Rh 19%, Sn 17%"}, {"frequency_cm-1": 91, "symmetry": "E″", "allowed_in": "Raman", "gruneisen_parameter": 2.3, "slope_cm-1_per_GPa": 1.8, "kinetic_energy_and_motion": "Er 92%"}, {"frequency_cm-1": 104, "symmetry": "E′", "allowed_in": "Raman and infrared", "gruneisen_parameter": 1.4, "slope_cm-1_per_GPa": 1.2, "kinetic_energy_and_motion": "Rh 42%, Sn 30%, Er 29%"}, {"frequency_cm-1": 116, "symmetry": "A2″", "allowed_in": "infrared", "gruneisen_parameter": 1.1, "slope_cm-1_per_GPa": 1.1, "kinetic_energy_and_motion": "Rh 65%, Sn 28%"}, {"frequency_cm-1": 118, "symmetry": "A1″", "allowed_in": "neither Raman nor infrared", "gruneisen_parameter": 1.8, "slope_cm-1_per_GPa": 1.8, "kinetic_energy_and_motion": "Rh 100%"}, {"frequency_cm-1": 124, "symmetry": "A2″", "allowed_in": "infrared", "gruneisen_parameter": 2.6, "slope_cm-1_per_GPa": 2.7, "kinetic_energy_and_motion": "Er 49%, Rh 46%"}, {"frequency_cm-1": 125, "symmetry": "E′", "allowed_in": "Raman and infrared", "gruneisen_parameter": 2.3, "slope_cm-1_per_GPa": 2.4, "kinetic_energy_and_motion": "Rh 64%, Er 36%"}, {"frequency_cm-1": 130, "symmetry": "E″", "allowed_in": "Raman", "gruneisen_parameter": 1.7, "slope_cm-1_per_GPa": 1.8, "kinetic_energy_and_motion": "Sn 92%"}, {"frequency_cm-1": 136, "symmetry": "E′", "allowed_in": "Raman and infrared", "gruneisen_parameter": 2.4, "slope_cm-1_per_GPa": 2.7, "kinetic_energy_and_motion": "Rh 85%"}, {"frequency_cm-1": 156, "symmetry": "E′", "allowed_in": "Raman and infrared", "gruneisen_parameter": 2.0, "slope_cm-1_per_GPa": 2.6, "kinetic_energy_and_motion": "Sn 61%, Rh 28%"}, {"frequency_cm-1": 164, "symmetry": "A2′", "allowed_in": "neither Raman nor infrared", "gruneisen_parameter": 1.6, "slope_cm-1_per_GPa": 2.2, "kinetic_energy_and_motion": "Sn 60%, Er 40%"}, {"frequency_cm-1": 174, "symmetry": "E′", "allowed_in": "Raman and infrared", "gruneisen_parameter": 2.37, "slope_cm-1_per_GPa": 3.4, "kinetic_energy_and_motion": "Sn 59%, Rh 37%"}, {"frequency_cm-1": 178, "symmetry": "A1′", "allowed_in": "Raman", "gruneisen_parameter": 2.08, "slope_cm-1_per_GPa": 3.1, "kinetic_energy_and_motion": "Sn 80%, Er 20%"}, {"frequency_cm-1": 185, "symmetry": "A2″", "allowed_in": "infrared", "gruneisen_parameter": 2.02, "slope_cm-1_per_GPa": 3.1, "kinetic_energy_and_motion": "Rh 62%, Sn 37%"}], "bulk_modulus_GPa": 120, "percent_change_of_axes_for_1_percent_of_volume": {"a": 0.26, "c": 0.48}}, "structure": {"cell": {"a": 7.556, "c": 3.713}, "sites": [["Er", "3f", 0.4034, 0, 0], ["Rh", "1a", 0, 0, 0], ["Rh", "2d", "1/3", "2/3", 0.5], ["Sn", "3g", 0.7347, 0, 0.5]], "relaxed_in": "r²SCAN", "starting_structure": "a measured one from the Crystallography Open Database"}, "ground_state": {"method": "r²SCAN", "program": "our DFT code", "energy_above_hull_meV_per_atom": 0, "magnetic_order_without_4f_moments": "none"}, "notes_on_the_results": {"notes": ["If it's really a metal, free electrons largely hide the infrared lines.", "A separate calculation of its harmonic spectrum, by frozen waves, found no imaginary mode at its own wavevectors.", "The remaining notes are on the crystal's structure and ground state.", "Learned potentials relaxed some other structures of this formula and put them higher, and DFT didn't calculate them, so one may still be lower."]}, "run_times": {"this_property": ["Our DFT code, r²SCAN relaxation in a fixed cell, 7 runs (9 atoms, 637 k-points): from 17 s (2 steps) to 27 s (3 steps) on 16 vCPUs (Intel Xeon), summing to 2.4 min.", "Our DFT code, r²SCAN DFPT Γ-point phonons with their ground state, 3 runs (9 atoms, 637 k-points): 16 to 30 min each on 16 vCPUs (Intel Xeon), summing to 69 min.", "Together these used 19 vCPU-hours."]}}